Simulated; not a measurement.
{"formula": "Y2SiCl2", "space_group": "R-3m", "property": "band gap", "method": {"name": "HSE06, without phonons or spin–orbit coupling, but for the values that name the coupling", "program": "dft", "known_error": "In our tests on 27 semiconductors to which it gave under 1 eV, HSE06 missed the measured gap by 0.2 eV on average."}, "notes": ["Coordinates of k are in the reciprocal axes of the conventional cell."], "values": {"band_gap_eV": 0.33, "gap_type": "indirect", "valence_top_at": "Γ", "conduction_bottom_at": "zone-boundary point k = (0, 0.5, 1)", "least_direct_gap_eV": 0.86, "least_direct_gap_at": "zone-boundary point k = (0, 0.5, 1)", "band_gap_with_spin_orbit_eV": 0.33}, "structure": {"cell": {"a": 4.041, "c": 27.724}, "sites": [["Y", "6c", 0, 0, 0.3917], ["Si", "3a", 0, 0, 0], ["Cl", "6c", 0, 0, 0.2185]], "relaxed_in": "r²SCAN+rVV10", "starting_structure": "a calculated one, made by putting other elements into a structure from the Materials Project or the Crystallography Open Database and relaxing it with the learned potential PET-OMat"}, "ground_state": {"method": "r²SCAN+rVV10", "program": "dft", "energy_above_hull_meV_per_atom": 0, "band_gap_eV": 0.11, "magnetic_order": "none"}, "notes_on_the_results": {"notes": ["Spin–orbit coupling doesn't change the gap in r²SCAN on this structure, and so is taken not to change HSE06's."]}, "run_times": {"this_property": ["HSE06 single point with band energies, 2 runs (5 atoms, 121 k-points): 14 s (bands at 6 k-points) and 16 s (bands at 3 k-points) on 16 vCPUs (Intel Xeon).", "r²SCAN single point, 2 runs (5 atoms): 5 s (100 k-points) and 9 s (392 k-points) on 4 vCPUs (Intel Xeon).", "r²SCAN single point with band energies, 2 runs (5 atoms, 242 k-points): 8 s (bands at 21 k-points) and 12 s (bands at 104 k-points) on 4 vCPUs (Intel Xeon).", "r²SCAN+SOC single point with band energies (5 atoms, 121 k-points, with a search for the band edges over many further k-points): 9 s on 16 vCPUs (Intel Xeon).", "Together these used 13 vCPU-minutes.", "Of these, the runs added for a study of the band edges with spin–orbit coupling (methods run: r²SCAN, r²SCAN+SOC) used 4.7 vCPU-minutes.", "A calculation may also rest on runs that weren't added for it."]}}